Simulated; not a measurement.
{"formula": "RbTlMoBr6", "space_group": "P-31c", "property": "band gap", "method": {"name": "HSE06, without phonons or spin–orbit coupling", "program": "dft", "known_error": "In our one test on a magnet of a 4d or 5d metal HSE06's gap was about 2 eV wider than the measured one, and in 44 magnetic insulators of 3d metals it missed by 0.7 eV on average."}, "notes": ["The least direct gap is taken within one spin.", "Spin–orbit coupling, which is left out, may narrow this gap.", "In our tests on 202 insulators with thallium, it took 0.15 eV off the gap in the median, and up to 1.0.", "HSE06's band edges were sought on its k-mesh, at points where the ground state's bands lie at or near their edges, and where its own levels pointed to a narrower gap. So a place that symmetry doesn't fix is usually taken from those bands, and is only rough.", "An atomic sphere holds only a third to three quarters of a 4d or 5d ion's spin.", "Coordinates of k are in the reciprocal axes of the conventional cell.", "The remaining notes are on the crystal's structure and ground state.", "r²SCAN+U+rVV10 can choose the wrong magnetic order, or give one to a crystal that really has none."], "caution": "The crystal's structure or ground state is in some doubt; see the notes after the results.", "structure": {"cell": {"a": 7.348, "c": 13.974}, "sites": [["Rb", "2b", 0, 0, 0], ["Tl", "2c", "1/3", "2/3", 0.25], ["Mo", "2d", "2/3", "1/3", 0.25], ["Br", "12i", 0.039, 0.3863, 0.6405]], "relaxed_in": "r²SCAN+U+rVV10 (U = 2.7 eV on Mo)", "starting_structure": "a calculated one from the Alexandria database"}, "values": {"band_gap_eV": 1.05, "gap_type": "between opposite spins", "valence_top_at": "near k = (0.2, 0.2, 0)", "conduction_bottom_at": "Γ", "least_direct_gap_eV": 1.38, "least_direct_gap_at": "near k = (0.47, −0.24, 0.39)", "band_gap_with_spin_orbit_eV": null, "sizes_of_the_largest_moments_within_atomic_spheres_μB": {"Mo": 2.1, "Tl": 0.21}}, "ground_state": {"method": "r²SCAN+U+rVV10", "program": "dft", "energy_above_hull_meV_per_atom": 68, "band_gap_eV": 0.55, "band_gap_with_spin_orbit_eV": 0.52, "magnetic_order": "ferromagnetic", "kind_of_order_is_decided_in_this_method": false}, "notes_on_the_results": {"notes": ["The valence top is in the minority spin, and the conduction bottom in the other.", "HSE06 with spin–orbit coupling isn't set up here for magnets. The change that the coupling makes in r²SCAN+U+rVV10 would leave a gap of 1.02 eV, but what it does to this partly filled shell there needn't hold in HSE06.", "The remaining notes are on the crystal's structure and ground state.", "The magnetic order is undecided, since the lowest states are too close to rank with confidence.", "The gap depends on the order: in r²SCAN+U+rVV10 and on the same k-points, another state, with opposed spins and no net moment, has a gap that is 0.10 eV wider.", "The gap in r²SCAN+U+rVV10 may be too narrow, but a U on Mo or W can also open a gap in a crystal that is really a metal."]}, "run_times": {"this_property": ["HSE06 single point with band energies (18 atoms, 12 k-points, bands at 6 k-points, spin-polarised): 1.8 min on 16 vCPUs (Intel Xeon)."]}}